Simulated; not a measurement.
{"formula": "Co3Pd", "space_group": "P6_3/mmc", "property": "relaxed structure and formation energy", "method": {"name": "r²SCAN", "program": "dft", "known_error": "On magnetic metals in our tests, it missed measured formation enthalpies by 0.08 eV per atom and volumes by 2% on average. Its competing phases and elements may have used one too. Put on one zero, their energies agreed within 0.13 meV per atom in nine of ten, but about one magnetic run in fifty ended in another state."}, "notes": ["A learned potential took the relaxation's first steps, and DFT finished it. No distortion of lower symmetry was looked for, except any that an order of spins or orbitals brings, so the crystal may be unstable against one.", "The hull is built from a list of measured and predicted phases of these elements, in the same method. Most of those were relaxed by a learned potential and then loosely by DFT, which in a few left the potential's cell as it was.", "In our tests the cohesive energies of 22 transition metals missed by 0.4 eV per atom on average, and a compound carries its elements' errors in proportion.", "The states at the Fermi level are averaged over about 0.1 eV.", "The formation energy is relative to ferromagnetic fcc Co (lower in r²SCAN than its usual form) and fcc Pd (ferromagnetic in r²SCAN, unlike the real metal; the moments lower it by about 10 meV per atom).", "r²SCAN puts the magnetic metals Cr, Fe and Co too low in energy beside many of their compounds, so one that has been made can seem unstable, most of all where that element is among its competing phases. In our tests, the formation energies of CoSb, Co₂P, Zr₂Co, HfCo₂, FeGe, FeSi and Cr₃Si lay about 0.1 to 0.2 eV per atom above measured ones, but those of Pt's alloys with Cr or Fe (CrPt₃, FePt, FePt₃ and Fe₃Pt) lay about as far below.", "r²SCAN can give a metal moments that are too large, or that the real one lacks, and can choose the wrong order."], "structure": {"cell": {"a": 5.172, "c": 4.106}, "sites": [["Co", "6h", 0.8434, 0.6868, 0.25], ["Pd", "2c", "1/3", "2/3", 0.25]], "relaxed_in": "r²SCAN", "before_relaxation": {"source": "a calculated one from the Open Quantum Materials Database", "space_group": "P6_3/mmc", "cell": {"a": 5.178, "c": 4.119}, "sites": [["Co", "6h", 0.8426, 0.6852, 0.25], ["Pd", "2c", "1/3", "2/3", 0.25]]}}, "values": {"formation_energy_eV_per_atom": 0.015, "energy_above_hull_meV_per_atom": 24, "cohesive_energy_eV_per_atom": 4.56, "band_gap_eV": 0.0, "states_at_fermi_level_per_eV_per_atom": 0.44, "unenhanced_sommerfeld_coefficient_mJ_per_K2_per_mol_of_atoms": 1.05, "density_g_per_cm3": 9.89, "volume_Å3_per_atom": 11.89, "magnetic_order": "ferromagnetic", "kind_of_order_is_decided_in_this_method": true, "net_moment_μB_per_formula_unit": 5.98, "dimensions_of_bonding": 3, "is_polar": false, "nearest_neighbours_Å": {"Co–Co": 2.43, "Co–Pd": 2.59}, "neighbours": {"Co": "8 Co (2 at 2.43, 4 at 2.49 and 2 at 2.74 Å) and 4 Pd at 2.59 Å [anticuboctahedron]", "Pd": "12 Co at 2.59 Å [anticuboctahedron]"}, "shortest_distances_of_other_pairs_Å": {"Pd–Pd": 3.62}, "lowest_mixture_of_other_formulas": [{"formula": "Co", "share_of_atoms": 0.625}, {"formula": "CoPd2", "space_group": "I4/mmm", "share_of_atoms": 0.375, "formation_energy_eV_per_atom": -0.025, "structure_is_from": "Alexandria"}], "energy_above_that_mixture_meV_per_atom": 24}, "notes_on_the_results": {"notes": ["Learned potentials relaxed some other structures of this formula and put them higher, and DFT didn't calculate them, so one may still be lower. The nearest are in space groups Pm-3m and P-6m2, and are estimated to lie about 45 and 75 meV per atom higher.", "The relaxed crystal is itself among the listed phases, one built by analogy with a form of Co₃Pt."]}, "run_times": {"relaxation_and_ground_state": ["The learned potential PET-OMat, first guess at the structure, which DFT may not use (8 atoms): 9 s on 4 vCPUs (AMD EPYC).", "r²SCAN single point, 16 runs: from 6 s (8 atoms, 150 k-points, spin-polarised) to 3.7 min (16 atoms, 240 k-points, spin-polarised, light settings) on 4 vCPUs, summing to 7.8 min.", "r²SCAN single point (16 atoms, 448 k-points, spin-polarised): 23 s on 16 vCPUs (Intel Xeon).", "r²SCAN relaxation, 3 runs (spin-polarised): from 20 s (8 atoms, 441 k-points, 6 steps) to 3.1 min (16 atoms, 210 k-points, 9 steps) on 4 vCPUs (Intel Xeon), summing to 6.1 min.", "r²SCAN single point with band energies (8 atoms, 1,200 k-points, bands at 209 k-points, spin-polarised): 67 s on 4 vCPUs (Intel Xeon Platinum 8488C).", "Together these used 67 vCPU-minutes."]}}